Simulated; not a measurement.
{"formula": "Al2SbAs", "space_group": "I-42d", "property": "surface energy and band edges", "of": {"face": "(1 0 1)", "termination": "half a plane of Al, with As at 0.66 Å beneath it as cut"}, "method": {"name": "r²SCAN+rVV10 on a slab, with HSE06 for the band edges that are marked so", "program": "dft", "known_error": "In our tests on ten faces, ionisation energies were on average 0.4 eV off in HSE06 and 0.8 in r²SCAN, and up to 1.1 and 1.7 too low (MgO), and seven faces' affinities 0.3 and 0.4 eV off on average, and up to 0.9 and 1.2; the surface energy is untested."}, "notes": ["The band edges are the crystal's own, and leave out the face's states in the gap.", "The cut leaves half of one plane on each side, and a face that ends in a whole plane can have very different values.", "The cut breaks 7.7 Al–As (2.47 Å) and 2.6 Al–Sb (2.65 Å) bonds per nm², for the two new faces together.", "The slab is bare and stoichiometric. A learned potential (PET-OMat) chose its cut and starting positions, from which r²SCAN+rVV10 relaxed it, with its middle held. A reconstruction may have been missed.", "The remaining notes are on the crystal's structure and ground state.", "The gap in r²SCAN+rVV10 is typically 20 to 30% too narrow, by our tests.", "With spin–orbit coupling a gap in r²SCAN+rVV10 is usually too narrow, so it needn't be nearer the real one than the gap without."], "caution": "Some of these results are doubtful; see the notes after them.", "structure": {"cell": {"a": 5.914, "c": 11.784}, "sites": [["Al", "8d", 0.2763, 0.25, 0.125], ["Sb", "4a", 0, 0, 0], ["As", "4b", 0, 0, 0.5]], "relaxed_in": "r²SCAN+rVV10", "starting_structure": "a calculated one from the Alexandria database", "slab": {"atoms": 64, "thickness_A": 21.1, "surface_cell": {"a": 5.91, "b": 13.18, "gamma": 90.0}}}, "values": {"surface_energy_J_per_m2": 1.22, "ionisation_energy_eV": 5.12, "electron_affinity_eV": 3.61, "ionisation_energy_hse06_eV": 5.25, "electron_affinity_hse06_eV": 3.42, "gap_at_face_eV": 0.74, "filled_surface_states_above_valence_top_eV": 0.25, "empty_surface_states_below_conduction_bottom_eV": 0.53, "tensile_surface_stress_averaged_over_directions_N_per_m": 2.0, "outer_atoms_move_out_from_slab_middle_A": {"Al": -0.74}}, "ground_state": {"method": "r²SCAN+rVV10", "program": "dft", "energy_above_hull_meV_per_atom": 18, "magnetic_order": "none"}, "notes_on_the_results": {"notes": ["Relaxing moves Al atoms by up to 1.3 Å, so the values are of a face that has rearranged, and may no longer end as it was cut.", "The values leave out spin–orbit coupling, which takes the crystal's gap from 1.52 to 1.38 eV, and can move both band edges.", "Another cut of this face gives 1.1 J/m², as the mean of its two sides.", "Another cut of this face gives 1.18 J/m², as the mean of its two sides.", "Another cut of this face, which the learned potential puts about as low or lower, wasn't calculated to the end or failed a check."]}, "run_times": {"this_property": ["The learned potential PET-OMat, first guess at the structure, which DFT may not use (8 atoms): 15 s on 4 vCPUs (Intel Xeon).", "The learned potential PET-OMat, screening and relaxations of candidate slabs, 4 runs (at most 128 atoms): from 44 s (1 face) to 3.5 min (13 faces) on 16 vCPUs (Intel Xeon), summing to 6.1 min.", "r²SCAN+rVV10 relaxation in a fixed cell, 10 runs (cell with vacuum): from 15 s (24 atoms, 9 k-points, 4 steps) to 95 s (64 atoms, 8 k-points, 8 steps) on 16 vCPUs (AMD EPYC), summing to 8.9 min.", "r²SCAN+rVV10 single point, 8 runs: from 9 s (8 atoms, 54 k-points) to 37 s (24 atoms, 9 k-points, cell with vacuum) on 4 vCPUs (AMD EPYC), summing to 2.7 min.", "r²SCAN+rVV10 single point, 20 runs: from 13 s (24 atoms, 16 k-points, cell with vacuum) to 4.5 min (64 atoms, 50 k-points, cell with vacuum) on 16 vCPUs (AMD EPYC), summing to 20 min.", "r²SCAN+rVV10 single point with band energies, 5 runs (cell with vacuum): from 38 s (40 atoms, 9 k-points, bands at 20 k-points) to 2.4 min (64 atoms, 15 k-points, bands at 22 k-points) on 16 vCPUs (AMD EPYC), summing to 8.1 min.", "r²SCAN+rVV10 single point with band energies, 2 runs (8 atoms, bands at 1 k-point): 6 s (32 k-points) and 7 s (75 k-points) on 4 vCPUs (AMD EPYC).", "HSE06 single point with band energies (8 atoms, 75 k-points, bands at 2 k-points): 28 s on 16 vCPUs (AMD EPYC).", "HSE06 single point, 5 runs (cell with vacuum): from 2.3 min (24 atoms, 4 k-points) to 88 min (48 atoms, 6 k-points) on 16 vCPUs (AMD EPYC), summing to 2.7 h.", "Together these used 56 vCPU-hours.", "These runs were for 6 cuts of its faces together."]}}